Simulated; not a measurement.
{"formula": "Zr2Ni2In", "space_group": "P4/mbm", "property": "Bader charges", "method": {"name": "r²SCAN, with Bader's analysis of the density", "program": "our DFT code", "known_error": "In our tests on over 100 crystals, our DFT code's and VASP's mean charges of an element differed by 0.01 e in the median, and by about 0.3 e at most, in perchlorates, where our DFT code's match a calculation with all the electrons."}, "notes": ["A Bader charge is not an oxidation state: in a salt it's usually smaller, and in an alloy it also counts how the atoms share the space.", "Our own script averages the atoms' charges, and gives any maximum of the density on a bond between two like atoms of a non-metal or metalloid to those atoms.", "Electrons between the atoms, as in an electride, count as an atom's unless the density has a maximum there."], "values": {"mean_charges_e": {"Zr": 1.5, "Ni": -1.26, "In": -0.48}, "mean_basin_volumes_Å3": {"Zr": 14.3, "Ni": 17.3, "In": 22.3}}, "structure": {"cell": {"a": 7.178, "c": 3.323}, "sites": [["Zr", "4g", 0.1678, 0.6678, 0], ["Ni", "4h", 0.3752, 0.8752, 0.5], ["In", "2b", 0, 0, 0.5]], "relaxed_in": "r²SCAN", "starting_structure": "a calculated one from the Materials Project"}, "ground_state": {"method": "r²SCAN", "program": "our DFT code", "energy_above_hull_meV_per_atom": 0, "magnetic_order": "none"}, "run_times": {"this_property": ["Our DFT code, r²SCAN single point with Bader charges (10 atoms, 500 k-points): 23 s on 4 vCPUs (AMD EPYC)."]}}